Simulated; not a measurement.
{"formula": "AgAlTe2", "space_group": "I-42d", "property": "surface energy and band edges", "of": {"face": "(1 1 0)", "termination": "Te, with AgAl at 0.09 Å beneath it as cut"}, "method": {"name": "r²SCAN+rVV10 on a slab, with HSE06 for the band edges that are marked so", "program": "dft", "known_error": "In our tests on ten faces, ionisation energies were on average 0.4 eV off in HSE06 and 0.8 in r²SCAN, and up to 1.1 and 1.7 too low (MgO), and seven faces' affinities 0.3 and 0.4 eV off on average, and up to 0.9 and 1.2; the surface energy is untested."}, "notes": ["The cut breaks 3.7 Ag–Te (2.78 Å) and 3.7 Al–Te (2.62 Å) bonds per nm², for the two new faces together.", "The slab is bare and stoichiometric. A learned potential (PET-OMat) chose its cut and starting positions, from which r²SCAN+rVV10 relaxed it, with its middle held. A reconstruction may have been missed.", "The remaining notes are on the crystal's structure and ground state.", "r²SCAN+rVV10 puts Cu's and Ag's filled d levels too high, so such a compound's gap is typically 0.6 to 1.1 eV too narrow, and can close.", "With spin–orbit coupling a gap in r²SCAN+rVV10 is usually too narrow, so it needn't be nearer the real one than the gap without."], "structure": {"cell": {"a": 6.346, "c": 12.017}, "sites": [["Ag", "4a", 0, 0, 0], ["Al", "4b", 0, 0, 0.5], ["Te", "8d", 0.2708, 0.25, 0.125]], "relaxed_in": "r²SCAN+rVV10", "starting_structure": "a measured one from the Crystallography Open Database", "slab": {"atoms": 40, "thickness_A": 22.4, "surface_cell": {"a": 7.5, "b": 7.5, "gamma": 106.5}}}, "values": {"surface_energy_J_per_m2": 0.44, "ionisation_energy_eV": 5.38, "electron_affinity_eV": 3.67, "ionisation_energy_hse06_eV": 5.66, "electron_affinity_hse06_eV": 3.54, "gap_at_face_eV": 1.71, "tensile_surface_stress_averaged_over_directions_N_per_m": 0.7, "outer_atoms_move_out_from_slab_middle_A": {"Te": 0.48}}, "ground_state": {"method": "r²SCAN+rVV10", "program": "dft", "energy_above_hull_meV_per_atom": 0, "magnetic_order": "none"}, "notes_on_the_results": {"notes": ["The values leave out spin–orbit coupling, which takes the crystal's gap from 1.71 to 1.55 eV, and can move both band edges."]}, "run_times": {"this_property": ["The learned potential PET-OMat, first guess at the structure, which DFT may not use (8 atoms): 12 s on 4 vCPUs (Intel Xeon).", "The learned potential PET-OMat, screening and relaxations of candidate slabs, 3 runs (at most 128 atoms): from 47 s (1 face) to 4.9 min (13 faces) on 16 vCPUs (Intel Xeon), summing to 7.3 min.", "r²SCAN+rVV10 relaxation in a fixed cell, 6 runs (cell with vacuum): from 99 s (24 atoms, 9 k-points, 4 steps) to 12 min (64 atoms, 3 k-points, 5 steps) on 16 vCPUs, summing to 37 min.", "r²SCAN+rVV10 single point, 8 runs (cell with vacuum): from 49 s (24 atoms, 9 k-points) to 6.5 min (64 atoms, 8 k-points) on 16 vCPUs, summing to 17 min.", "r²SCAN+rVV10 single point, 5 runs: from 26 s (8 atoms, 60 k-points) to 82 s (24 atoms, 4 k-points, cell with vacuum) on 4 vCPUs, summing to 4.0 min.", "r²SCAN+rVV10 single point with band energies, 3 runs (cell with vacuum): from 3.7 min (32 atoms, 12 k-points, bands at 20 k-points) to 13 min (64 atoms, 8 k-points, bands at 14 k-points) on 16 vCPUs (AMD EPYC), summing to 23 min.", "r²SCAN+rVV10 single point with band energies, 2 runs (8 atoms, bands at 1 k-point): 16 s (32 k-points) and 17 s (75 k-points) on 4 vCPUs (AMD EPYC).", "HSE06 single point with band energies (8 atoms, 75 k-points, bands at 4 k-points): 80 s on 16 vCPUs (Intel Xeon).", "HSE06 single point, 3 runs (cell with vacuum): from 7.9 min (24 atoms, 4 k-points) to 37 min (40 atoms, 2 k-points) on 16 vCPUs (AMD EPYC), summing to 53 min.", "Together these used 37 vCPU-hours.", "These runs were for 3 cuts of its faces together."]}}